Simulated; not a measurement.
{"formula": "KNbI3Cl3", "space_group": "R3m", "property": "orbital make-up of the electronic states", "method": {"name": "r²SCAN+rVV10, with Löwdin's projections of the states", "program": "our DFT code", "known_error": "In our tests on 61 crystals, our DFT code and VASP agreed within 0.05 eV on a centre and 1 point on a share nine times in ten, but another choice of orbitals often changes a share by 10 to 60% of itself, and typically moves a centre by 0.1 eV, or by 0.3 for an early metal's d and 0.7 for a metal's p."}, "notes": ["Our DFT code projects the states on free atoms' orbitals, made orthogonal by Löwdin's method, and our own script averages over energy, so counts and shares are approximate.", "A shell's centre is the mean energy of the middle 80% of its filled states, over all its element's atoms, and its marks are the means around their 10% and 90% points. Its count includes its share of the bonds, so a formally empty shell has one too.", "Energies are from the valence-band top, and states are counted down to −17 eV. A shell may have gaps between its marks, so its centre is a mean and needn't be a level. Weight in a distant band can pull a mark far out, and the centre too.", "The shares of the highest filled and the lowest empty state are means over any states that are degenerate with them. Those within 0.3 eV can differ, since a flatter band nearby can outweigh that state.", "The rest of the states lies in shells that aren't named, such as most elements' outer s, or in no orbital, as between the atoms. Most metals' empty p shells aren't projected on, so their neighbours' counts and shares take in part of that weight.", "These states are calculated without spin–orbit coupling, which would split I 5p.", "The remaining notes are on the crystal's structure and ground state.", "With spin–orbit coupling a gap in r²SCAN+rVV10 is usually too narrow, so it needn't be nearer the real one than the gap without."], "caution": "The crystal's structure or ground state is in some doubt; see the notes after the results.", "structure": {"cell": {"a": 7.779, "c": 17.667}, "sites": [["K", "3a", 0, 0, 0], ["Nb", "3a", 0, 0, 0.2361], ["I", "9b", 0.1659, 0.8341, 0.3271], ["Cl", "9b", 0.1887, 0.8113, 0.8264]], "relaxed_in": "r²SCAN+rVV10", "starting_structure": "a calculated one, made by putting other elements into a structure from the Materials Project or the Crystallography Open Database and relaxing it with the learned potential PET-OMat"}, "values": {"filled_shells": {"K 3p": {"electrons_per_atom": 6.0, "centre_eV": -13.45, "lower_mark_eV": -13.5, "upper_mark_eV": -13.4}, "Nb 4d": {"electrons_per_atom": 3.6, "centre_eV": null, "lower_mark_eV": null, "upper_mark_eV": -1.7}, "I 5p": {"electrons_per_atom": 5.2, "centre_eV": -1.55, "lower_mark_eV": -3.4, "upper_mark_eV": -0.3}, "Cl 3p": {"electrons_per_atom": 5.4, "centre_eV": -3.14, "lower_mark_eV": -4.4, "upper_mark_eV": -1.5}}, "shares_within_0.3_eV_of_the_valence_band_top_percent": {"I 5p": 92, "Cl 3p": 6, "Nb 4d": 2, "the rest": 1}, "shares_within_0.3_eV_of_the_conduction_band_bottom_percent": {"Nb 4d": 68, "Cl 3p": 14, "I 5p": 14, "the rest": 4}, "shares_of_the_highest_filled_state_percent": {"I 5p": 93, "Cl 3p": 6, "Nb 4d": 1}, "shares_of_the_lowest_empty_state_percent": {"Nb 4d": 72, "Cl 3p": 14, "I 5p": 9, "the rest": 6}}, "ground_state": {"method": "r²SCAN+rVV10", "program": "our DFT code", "energy_above_hull_meV_per_atom": 74, "magnetic_order": "none"}, "notes_on_the_results": {"notes": ["Part of Nb 4d lies far down, among the s bands, which pull its lower mark down to −9.5 eV, and can pull its centre too, which comes out at −3.85 eV, so neither is given as a value.", "The highest energy at which K 3p holds most of the states is −13.42 eV, and the next band begins 1.15 eV above that.", "The remaining notes are on the crystal's structure and ground state.", "The crystal's relaxation moved far from the starting structure.", "At its size, the gap in r²SCAN+rVV10 is typically 20 to 40% too narrow, by our tests, and can be under half the real one."]}, "run_times": {"this_property": ["Our DFT code, r²SCAN+rVV10 single point with density of states (8 atoms, 5×5×5 k-mesh, 9×9×9 k-mesh for the density of states): 31 s on 16 vCPUs (Intel Xeon)."]}}